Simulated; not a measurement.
{"formula": "Ti2Cu", "space_group": "I4/mmm", "property": "relaxed structure and formation energy", "method": {"name": "r²SCAN", "program": "dft", "known_error": "On alloys and other crystals with few anions or none in our tests, it missed measured formation enthalpies by 0.05 eV per atom and volumes by 1.5% on average."}, "notes": ["A learned potential took the relaxation's first steps, and DFT finished it. No distortion of lower symmetry was looked for, except any that an order of spins or orbitals brings, so the crystal may be unstable against one.", "The hull is built from a list of measured and predicted phases of these elements, in the same method. Most of those were relaxed by a learned potential and then loosely by DFT, which in a few left the potential's cell as it was.", "In our tests the cohesive energies of 22 transition metals missed by 0.4 eV per atom on average, and a compound carries its elements' errors in proportion.", "The states at the Fermi level are averaged over about 0.1 eV.", "The formation energy is relative to ω-Ti (lower in r²SCAN than its usual form) and fcc Cu."], "values": {"formation_energy_eV_per_atom": -0.117, "energy_above_hull_meV_per_atom": 0, "cohesive_energy_eV_per_atom": 4.54, "band_gap_eV": 0.0, "states_at_fermi_level_per_eV_per_atom": 0.45, "unenhanced_sommerfeld_coefficient_mJ_per_K2_per_mol_of_atoms": 1.05, "density_g_per_cm3": 5.8, "volume_Å3_per_atom": 15.2, "magnetic_order": "none", "dimensions_of_bonding": 3, "is_polar": false, "nearest_neighbours_Å": {"Ti–Cu": 2.69}, "neighbours": {"Ti": "4 Cu at 2.69 Å and 9 Ti (4 at 2.80, 4 at 2.92 and 1 at 3.45 Å)", "Cu": "8 Ti at 2.69 Å and 4 Cu at 2.92 Å [cuboctahedron]"}, "lowest_mixture_of_other_formulas": [{"formula": "TiCu", "space_group": "P4/nmm", "share_of_atoms": 0.667, "formation_energy_eV_per_atom": -0.143, "structure_is_from": "the Materials Project"}, {"formula": "Ti", "share_of_atoms": 0.333}], "energy_above_that_mixture_meV_per_atom": -21}, "measured": ["Measured: formation enthalpy -24.6 kJ/mol (calorimetry)."], "structure": {"cell": {"a": 2.922, "c": 10.681}, "sites": [["Ti", "4e", 0, 0, 0.3387], ["Cu", "2a", 0, 0, 0]], "relaxed_in": "r²SCAN", "before_relaxation": {"source": "a calculated one from the Materials Project", "space_group": "I4/mmm", "cell": {"a": 2.929, "c": 10.648}, "sites": [["Ti", "4e", 0, 0, 0.3386], ["Cu", "2a", 0, 0, 0]]}}, "notes_on_the_results": {"notes": ["Learned potentials relaxed some other structures of this formula and put them higher, and DFT didn't calculate them. The nearest are in space groups Fd-3m and C2/m, and are estimated to lie about 80 and 105 meV per atom higher.", "The relaxed crystal is itself among the listed phases, one from the Materials Project, and the Materials Project or the COD lists a sample in its space group.", "No lower state came from starting with parallel spins."]}, "run_times": {"relaxation_and_ground_state": ["r²SCAN single point, 4 runs (3 atoms): from 5 s (800 k-points, light settings) to 22 s (800 k-points, spin-polarised, light settings) on 4 vCPUs (Intel Xeon), summing to 47 s.", "r²SCAN relaxation (3 atoms, 800 k-points, 5 steps): 24 s on 4 vCPUs (Intel Xeon).", "r²SCAN relaxation (3 atoms, 4,608 k-points, 5 steps): 20 s on 16 vCPUs (Intel Xeon).", "r²SCAN single point with band energies (3 atoms, 1,125 k-points, bands at 387 k-points): 11 s on 4 vCPUs (AMD EPYC).", "Together these used 11 vCPU-minutes."]}}